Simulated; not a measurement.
{"step": "Si–H + H in a bond of the channel → bare Si + H₂, in a cell of charge +1", "site": "a dangling bond on Si, backed by three Si", "place": "0.9 Å into the Si from interface 1, the upper (001) face of Si under Al₂O₃", "stack": "Al₂O₃ on Si(001)", "series": ["H that takes the H off one passivated site (at H108, a dangling bond on Si, backed by three Si) in a stack of Al₂O₃ on Si(001), by that H", "the step X–H + H in a bond of the channel → bare X + H₂, in a cell of charge +1 (X is the site's own atom), at the dangling bonds in a stack of Al₂O₃ on Si(001)"], "model": "The clean cell has 255 atoms and is 10.9 × 10.9 Å in the plane. It repeats 17 Å of Si and 15 Å of amorphous Al₂O₃, with no vacuum. The cell is a periodic stack of 17 Å of Si(001), at its own r²SCAN lattice in the plane, and 15 Å of amorphous Al₂O₃, of about 3.2 g/cm³. The channel's two faces have 24 Si–O and 4 Si–H bonds, and 2 Si–Si between their own atoms. The film has just enough oxygen to close every shell. The learned potentials NEP89 and PET-MAD melted the film and cooled it over about 110 ps, with restraints that kept the faces' chosen bonds, the layers and a small dipole, and kept it from crystallising. It was chosen from several such quenches for a clean gap and a weak field in the channel, in r²SCAN. r²SCAN made and undid 12 defects in it, to let it settle, and relaxed its atoms and its period. A real interface has many local structures, and this is only one model. The disorder of so small a cell leaves a built-in field of about 0.7 V/nm in the film, in HSE06, which shifts its levels with depth.", "method": "Plane-wave PAW DFT in our DFT code, with waves that fade out about a cutoff of 510 eV and end at 561, the one k-point (¼, ¼, ¼) and 0.01 eV of Gaussian smearing. A model of springs sketched routes for this step, with its possible partners and the sides from which they meet. A learned potential followed those, and proposed 4 routes. The meta-GGA r²SCAN took a single point at each one's top, and relaxed the ends of the lowest 3, with all atoms free in a fixed lattice. It ran a climbing-image nudged elastic band of five inner images on 3 of them, and the one with about the lowest top is given, with a preference for the named bonds and for low ends. The values in the screened hybrid HSE06 and the double range-separated hybrid HISS are single points on r²SCAN's structures. A charge's periodic images are removed by this study's own solution of Komsa and Pasquarello's model for layered dielectrics. A band edge is the bulk's in the same functional, lined up by the potential in its layer. Every functional's start, top and end were solved with a search for lower electronic states. This is one step at one site of one model, and another mechanism can be lower. The energies have no vibrations, tunnelling or temperature.", "known_errors": "Against 10 measured activation energies of H₂'s reaction with dangling bonds and of the H's loss, with zero-point terms, HSE06 was 0.35 eV off on average (16% of their size). That missed our marks, but beat predicting no change between like cases. The others' mean misses were: HISS 0.36 eV (17%), r²SCAN 0.39 eV (18%). At the Si and Ge of a channel, its barriers counted from H₂ in the gas were on average 0.33 eV too low (21%), and its energies to free an H atom 0.48 eV too high (18%). Some of the measured barriers count from H₂ dissolved in the oxide, which could move that first error by 0.1 eV (6%) either way. Those are all in Si, SiGe, SiC or SiO₂, and no other material's, passivant's or step's energy was checked. This stack's HSE06 barrier for holes from Si into amorphous Al₂O₃, as a mean over its interfaces, is 0.44 eV (14%) under the median of 4 laboratories' measurements, which span 0.8 eV. This stack's HSE06 barrier for electrons from the valence edge of Si into amorphous Al₂O₃, as a mean over its interfaces, is 0.74 eV (22%) under the median of 2 laboratories' measurements. In 162 cases drawn at random, a wider search from another seed found a top over 0.1 eV lower in r²SCAN for 11, by up to 1.05 eV (65% of its barrier). In 124 cases, VASP's r²SCAN barrier on the same structures differed by 0.01 eV on average (0.9%). A site alone was relaxed once from the clean stack's structure, with no search for lower forms. ", "notes": ["In r²SCAN the program warned that an end may lie above its minimum, which would make the barrier from it too low.", "In r²SCAN the path from the end has to climb at least 1.43 eV out of a well past the top, which is more than its barrier. So no rate is given that way.", "In r²SCAN the path passes a well of at least 1.43 eV, so it is more than one step, and only one of its tops was climbed.", "In r²SCAN the path dips at least 1.43 eV under its start on that side of the top, so the barrier from that dip is higher.", "In r²SCAN the path dips at least 0.30 eV under its end on that side of the top, so the barrier from that dip is higher.", "HSE06 gave no path of its own. Its end relaxed to quite another structure. The hybrids' values are single points on r²SCAN's path."], "conventions": "The reaction energy is the end's less the start's. Each is this route's own local minimum, with the reactants or the products side by side, and their lowest form can lie well under it. Atoms keep their numbers in the clean stack, but for added ones and the site's own H, which follow those, and z runs across the layers. Each near atom is given in one periodic image, so a bond may cross the cell's edge. An IAO charge is an atom's charge in our DFT code's intrinsic atomic orbitals. This thin cell's gap is wider than the bulk's, so it can hold a carrier on atoms that it would leave in a thick layer.", "bonds_in_r²SCAN": {"broken": ["Si91–H257", "Si97–H256", "Si97–H257"], "formed": ["Si91–Si97", "H256–H257"]}, "barrier_eV": {"HSE06": 0.4, "HISS": 0.49, "r²SCAN": 0.34}, "reverse_barrier_eV": {"HSE06": 0.05, "HISS": 0.03, "r²SCAN": 0.08}, "reaction_energy_eV": {"HSE06": 0.36, "HISS": 0.46, "r²SCAN": 0.26}, "eV over the neutral dangling bond alone, H₂ in the gas and a hole at the valence edge of Si": {"start": {"HSE06": -0.05, "HISS": -0.31, "r²SCAN": 0.24}, "top": {"HSE06": 0.35, "HISS": 0.18, "r²SCAN": 0.58}, "end": {"HSE06": 0.3, "HISS": 0.15, "r²SCAN": 0.5}}, "agreement_of_the_functionals": {"spread_of_the_barrier": "0.15 eV, or 37% of HSE06's barrier", "all_give_the_reaction_energy_one_sign": true}, "paths": {"r²SCAN": {"distance_along_it_angstrom": [0.0, 1.99, 3.82, 5.23, 7.16, 8.43, 10.51], "uncorrected_energy_eV": [0.0, -0.37, -1.43, -1.16, 0.35, -0.03, 0.27], "lengths_angstrom": {"Si91–Si97": [2.76, 2.31, 2.33, 2.32, 2.29, 2.3, 2.29], "Si91–Si100": [2.33, 2.8, 2.35, 2.34, 2.35, 2.34, 2.36], "Si91–H257": [1.62, 1.57, 2.83, 3.29, 3.04, 3.13, 2.91], "Si97–H256": [1.48, 1.49, 1.5, 1.51, 2.54, 2.11, 2.9], "Si97–H257": [1.6, 2.69, 2.82, 2.45, 2.56, 1.73, 3.16], "Si100–H257": [3.33, 1.65, 2.59, 3.45, 3.9, 4.13, 3.32], "H256–H257": [2.19, 2.75, 2.18, 1.44, 0.74, 0.91, 0.75]}}}, "hydrogen's_vibrations_in_r²SCAN": {"moving_atoms_with_all_others_held": ["H256", "H257"], "harmonic_modes_per_cm": {"start": [294, 614, 785, 1184, 1759, 2193], "top": ["346i", 216, 312, 381, 586, 4334], "end": [206, 362, 435, 488, 593, 4271]}, "zero_point_energy_to_add_eV": {"barrier": {"H": -0.062, "D": -0.044}, "reverse_barrier": {"H": -0.033, "D": -0.023}, "reaction_energy": {"H": -0.03, "D": -0.021}}}, "electrons_in_HSE06": {"gap of Si, eV": 1.13, "start": {"iao_charges": {"H256": -0.04, "H257": -0.05, "Si97": 0.25, "Si91": 0.09, "Si100": 1.1}, "localised orbitals over the valence edge of Si": [{"eV": 1.09, "spin": "both", "filling": 0.0, "largest_shares": {"Si91": 0.08, "Si97": 0.06, "Si98": 0.04, "Si94": 0.04}}]}, "top": {"iao_charges": {"H256": 0.03, "H257": 0.02, "Si97": 0.22, "Si91": -0.1, "Si100": 1.11}, "localised orbitals over the valence edge of Si": [{"eV": 0.43, "spin": "both", "filling": 0.0, "largest_shares": {"Si97": 0.31, "Si78": 0.05, "Si81": 0.05}}]}, "end": {"iao_charges": {"H256": 0.03, "H257": -0.03, "Si97": 0.19, "Si91": -0.09, "Si100": 1.11}, "localised orbitals over the valence edge of Si": [{"eV": 0.38, "spin": "both", "filling": 0.0, "largest_shares": {"Si97": 0.32, "Si78": 0.07, "Si81": 0.06, "Si94": 0.05}}]}}, "ends_in_r²SCAN": {"start": [{"atom": "H256", "bonds_angstrom": {"Si97": 1.481}}, {"atom": "H257", "bonds_angstrom": {"Si97": 1.6, "Si91": 1.618}, "bond_angles_degrees": [118.3]}, {"atom": "Si97", "bonds_angstrom": {"H256": 1.481, "H257": 1.6, "Si94": 2.285, "Si98": 2.399}, "bond_angles_degrees": [90.5, 99.0, 108.0, 112.3, 114.7, 131.0]}, {"atom": "Si91", "bonds_angstrom": {"H257": 1.618, "Si100": 2.328, "Si82": 2.33, "Si83": 2.346}, "bond_angles_degrees": [83.8, 105.7, 113.3, 113.8, 116.2, 119.9]}, {"atom": "Si100", "bonds_angstrom": {"O111": 1.597, "O105": 1.651, "Si92": 2.315, "Si91": 2.328}, "bond_angles_degrees": [104.0, 105.3, 105.7, 107.9, 114.6, 118.4]}], "end": [{"atom": "H256", "bonds_angstrom": {"H257": 0.747}}, {"atom": "H257", "bonds_angstrom": {"H256": 0.747}}, {"atom": "Si97", "bonds_angstrom": {"Si94": 2.26, "Si91": 2.294, "Si98": 2.376}, "bond_angles_degrees": [112.5, 115.1, 128.1]}, {"atom": "Si91", "bonds_angstrom": {"Si97": 2.294, "Si82": 2.331, "Si83": 2.349, "Si100": 2.356}, "bond_angles_degrees": [87.4, 101.5, 109.5, 115.9, 118.9, 124.4]}, {"atom": "Si100", "bonds_angstrom": {"O111": 1.602, "O105": 1.652, "Si92": 2.324, "Si91": 2.356}, "bond_angles_degrees": [105.0, 105.4, 106.0, 108.8, 113.5, 117.4]}]}, "near_atoms_in_r²SCAN_angstrom": {"start": {"H257": [0.96, 0.26, -1.47], "H256": [0.84, 1.24, 0.49], "O115": [-1.63, -1.18, 1.02], "Si97": [1.08, 1.75, -0.88], "O216": [2.21, 0.11, 1.87], "Si104": [-2.19, -1.84, -0.34], "Si91": [2.27, -0.4, -2.14], "Al249": [-1.5, -0.3, 2.57], "O245": [-1.37, 1.57, 2.23], "Si94": [-0.74, 2.68, -1.89], "O139": [0.03, -0.3, 3.43], "Si96": [-0.57, -3.01, -1.68], "Al214": [1.6, -1.14, 2.98], "Al127": [2.36, 1.81, 1.96], "O105": [2.29, -2.93, -0.19], "Si83": [0.7, -1.74, -3.27], "Si86": [-2.02, 1.08, -3.1], "O213": [0.55, -2.72, 2.71], "O205": [1.07, 3.01, 2.29], "Si100": [3.42, -1.85, -0.72], "Al169": [-0.32, 2.56, 3.26], "Si99": [1.23, -4.15, -0.6], "O109": [2.94, 3.28, 0.86], "O111": [4.33, -1.22, 0.43], "Si98": [2.94, 3.26, -0.79], "O248": [3.0, -2.45, 2.62], "Si82": [3.57, 1.11, -3.33], "Si81": [0.67, 3.91, -3.34], "Al137": [4.5, -1.68, 2.09], "Si92": [4.88, -2.97, -2.13]}, "top, those over 0.1 Å from the start": {"H257": [0.0, 0.0, 0.0], "H256": [0.06, 0.55, 0.5], "O115": [-1.75, -1.27, 1.1], "Si97": [1.29, 1.73, -1.38], "O216": [2.12, 0.16, 1.81], "Si91": [2.19, -0.26, -2.09], "Si82": [3.66, 1.05, -3.36], "Si81": [0.77, 3.85, -3.26]}, "end, those over 0.1 Å from the start": {"H257": [0.28, -0.96, -0.03], "H256": [0.8, -0.58, 0.34], "O115": [-1.8, -1.21, 1.08], "Si97": [1.3, 1.72, -1.34], "O216": [2.1, 0.19, 1.81], "Si91": [2.2, -0.25, -2.1], "Si94": [-0.75, 2.58, -1.76], "Si100": [3.41, -1.76, -0.77], "Si82": [3.68, 1.04, -3.37], "Si81": [0.78, 3.79, -3.22]}}, "other_routes_in_r²SCAN": ["Its top lies 0.09 eV over the given one's, and in it O216–H256 also forms and H256–H257 doesn't change as named.", "Its top lies 0.22 eV over the given one's."], "run_times": ["r²SCAN relaxation in our DFT code (255 atoms): 63 s on 16 vCPUs (AMD EPYC).", "r²SCAN single point with a search for lower states in our DFT code, 5 runs (254 to 256 atoms): 123 to 322 s each on 16 vCPUs (AMD EPYC, Intel Xeon).", "sketches of the reaction's routes from a model of springs: 3 s on 2 vCPUs (Intel Xeon).", "searches for saddles and their ends with a learned potential, and not DFT (256 atoms): 76 s on one shared H100.", "r²SCAN single point in our DFT code, 4 runs (256 atoms): 30 to 106 s each on 16 vCPUs (AMD EPYC, Intel Xeon).", "r²SCAN relaxation of a reaction's end in our DFT code, 9 runs (254 to 256 atoms): 77 to 463 s each on 16 vCPUs (AMD EPYC, AMD EPYC 9755, Intel Xeon).", "r²SCAN elastic band in our DFT code, 3 runs (256 atoms): 1,564 to 2,571 s each on 16 vCPUs (AMD EPYC 9755, Intel Xeon).", "HSE06 relaxation in our DFT code (255 atoms): 289 s on 16 vCPUs (AMD EPYC).", "HSE06 single point with a search for lower states in our DFT code, 6 runs (254 to 256 atoms): 433 to 1,237 s each on 32 vCPUs (AMD EPYC, AMD EPYC 9755).", "HSE06 relaxation of a reaction's end in our DFT code, 2 runs (256 atoms): 682 to 2,331 s each on 16 vCPUs (Intel Xeon).", "HISS single point with a search for lower states in our DFT code, 5 runs (254 to 256 atoms): 1,173 to 1,477 s each on 32 vCPUs (AMD EPYC 9755).", "r²SCAN displacements of hydrogen in our DFT code, 3 runs (256 atoms): 339 to 501 s each on 16 vCPUs (Intel Xeon)."]}